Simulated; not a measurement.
{"formula": "Sr3P4O13", "space_group": "P-1", "property": "effective masses", "method": {"name": "r²SCAN without spin–orbit coupling or phonons, as the bare bands' conductivity masses, averaged over each edge's carriers at 300 K", "program": "The DFT code and BoltzTraP2 26.3.1", "known_error": "We have no test on bands as narrow as its holes', whose masses depend strongly on the functional, and whose real carriers often hop as small polarons, while in our tests the electrons' masses of 12 semiconductors were 8% off HSE06's."}, "notes": ["A carrier's mass is the harmonic mean over directions.", "The distance to the next band is the least at one k-point, among the states within 0.1 eV of the edge.", "Values are capped at 50 mₑ. A heavier mass is only rough, and the interpolation's noise can make it far too light.", "The remaining notes are on the crystal's structure and ground state.", "The gap in r²SCAN is typically 20 to 30% too narrow, by our tests."], "structure": {"cell": {"a": 7.285, "b": 7.732, "c": 10.184, "alpha": 102.32, "beta": 103.46, "gamma": 94.49}, "sites": [["Sr", "2i", 0.2074, 0.2173, 0.1374], ["Sr", "2i", 0.2528, 0.0223, 0.7591], ["Sr", "2i", 0.2852, 0.7703, 0.376], ["P", "2i", 0.1365, 0.4612, 0.86], ["P", "2i", 0.1698, 0.1914, 0.4884], ["P", "2i", 0.3249, 0.8111, 0.0241], ["P", "2i", 0.361, 0.538, 0.6545], ["O", "2i", 0.0273, 0.1799, 0.5737], ["O", "2i", 0.0442, 0.4864, 0.2141], ["O", "2i", 0.095, 0.129, 0.3325], ["O", "2i", 0.1248, 0.2821, 0.8936], ["O", "2i", 0.1635, 0.9003, 0.9521], ["O", "2i", 0.2349, 0.6027, 1.002], ["O", "2i", 0.2395, 0.4049, 0.5157], ["O", "2i", 0.2935, 0.4669, 0.7743], ["O", "2i", 0.3163, 0.7202, 0.6418], ["O", "2i", 0.3464, 0.1065, 0.5433], ["O", "2i", 0.3772, 0.8851, 0.181], ["O", "2i", 0.4332, 0.4865, 0.3181], ["O", "2i", 0.4948, 0.808, 0.9633]], "relaxed_in": "r²SCAN", "starting_structure": "a measured one from the Crystallography Open Database"}, "values": {"electron_mass_mₑ": 0.5, "electron_masses_by_direction_mₑ": {"at 12° from c": 0.48, "at 14° from the normal to the ac plane": 0.48, "at 14° from a": 0.53}, "electron_density_of_states_mass_mₑ": 0.49, "effective_density_of_conduction_states_at_300_K_per_cm3": 8.7e+18, "conduction_bottom_at": "Γ", "distance_to_the_next_conduction_band_eV": 1.39, "hole_mass_mₑ": 7.8, "hole_masses_by_direction_mₑ": {"at 27° from the normal to the ab plane": 2.8, "at 26° from a": 40, "at 12° from the normal to the ac plane": "over 50"}, "hole_density_of_states_mass_mₑ": 12, "effective_density_of_valence_states_at_300_K_per_cm3": 1e+21, "valence_top_at": "Γ", "distance_to_the_next_valence_band_eV": 0.01}, "ground_state": {"method": "r²SCAN", "program": "dft", "energy_above_hull_meV_per_atom": 0, "magnetic_order": "none"}, "notes_on_the_results": {"notes": ["Holes, whose edge lies at Γ: 2.83 mₑ at 27° from the normal to the ab plane, 40.2 at 26° from a and 170 at 12° from the normal to the ac plane, with a harmonic mean of 7.83. Their density-of-states mass, with all bands and valleys, is 12.0 mₑ. At the edge's own wavevector, the next band lies 0.20 eV lower. Among the states within 0.1 eV of the edge, that vertical distance falls to about 0.01 eV."]}, "run_times": {"this_property": ["r²SCAN single point with band energies, 6 runs (40 atoms, 24 k-points): from 10 s (bands at 1 k-point) to 54 s (bands at 320 k-points) on 16 vCPUs (AMD EPYC), summing to 3.4 min.", "BoltzTraP2, band interpolation and Boltzmann transport (40 atoms, 8 bands, 585 irreducible k-points): 6 s on 4 vCPUs (AMD EPYC).", "Together these used 55 vCPU-minutes."]}}